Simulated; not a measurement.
{"material": "Pt₂Ge on AlGaN₂(10-10)", "family": "contacts to nitride semiconductors", "design": {"semiconductor": "AlGaN2", "face": "(10-10)", "contact": "Pt2Ge"}, "name": "Pt₂Ge on AlGaN₂(10-10)", "semiconductor": "AlGaN2", "semiconductor_face": "(10-10)", "contact": "Pt2Ge", "contact_structure": "Fe₂P type", "contact_space_group": "P-62m", "spin": "none, so any magnetic order is left out", "terminating_element": null, "segregated_element": null, "method": "Periodic cells of alternating semiconductor and contact, each with two interfaces and its own orientation of the contact, which takes the strain. The learned potential PET-MAD chose each cell's endings and arrangement. Our DFT code then relaxed all but the semiconductor's middle in r²SCAN (PAW, 480 eV). A barrier joins r²SCAN's Fermi level to the bulk's HSE06 band edges through the electrostatic potential in that middle, with spin–orbit coupling in the valence edge. It is the named face's, and the interface energy is the mean of that face's and the opposite one's. The interface energy is against the bulk semiconductor and the strained contact, whose strain energy is the learned potential's, at the chemical potentials given, which are in the middle of any range that is left free, and against the pure element for any added atoms. That with no reservoir has each cell at the potentials that favour it least, of those that the two crystals allow with the difference between the two mixed elements held as given. A relaxation has settled once its forces are under 0.12 eV/Å and the next step promises under 0.03 eV, or once they are under 0.35 eV/Å and two steps have gained under 0.03 eV.", "check_against_measurements": {"summary": "This method failed its comparison with measurements on such contacts. Against published electron barriers of 13 contacts on GaN and AlN, it was 1.16 eV off (root mean square), though studies of n-type and p-type layers differ by more than that among themselves. Within one study, the difference between two contacts was 1.00 eV off, which is worse than the 0.42 eV of predicting none. AlGaN₂, BN, most compounds and interface energies are unchecked. That comparison came before the search was made to favour stoichiometric faces, and a rerun of most of its cases was still worse than predicting none. The calculated gaps of GaN and AlN are 3.15 and 5.61 eV, against a measured 3.43 (Liu et al., MRS Proceedings) and 6.02 (Physical Review B 82, 075208, 2010). So these values are this method's, and aren't known to be a real contact's.", "properties": {}}, "notes": ["with one cell, the barrier is that of the arrangement found, and another search could give a different one", "this face is nonpolar, but the ordered crystal's two sides differ, so the barrier is one side's, and is rough, as the potential's slope in the semiconductor's middle is followed in a straight line to the face", "every interface is clean and at 0 K; the search lets the outer 3 to 4 Å of each crystal mix, which for a reactive metal can take up most or all of the contact, as that may be only 11 Å thick", "the search is short and can miss the lowest arrangement, and the barriers have no image lowering or band bending", "the k-mesh is shifted to leave out the zone's centre, so states at a band's very edge aren't sampled; a negative barrier means that the Fermi level lies in the band, and its size is rough", "VASP supplied the band edges' small steps from the k-mesh to the true extrema, and the spin–orbit shift", "the two mixed elements' chemical potentials differ as the energies of formation of AlN and GaN do, or as nearly as the contact allows", "in choosing the cells, any more or less N than a stoichiometric face has was priced at whichever end of the semiconductor's range of chemical potentials favours it least", "AlGaN₂ is an ordered crystal, which stands for the alloy with equal parts"], "electron_barrier_eV": 1.87, "hole_barrier_eV": 2.32, "hse06_band_gap_eV": 4.18, "interface_energy_J_per_m2": 1.29, "interface_energy_with_no_reservoir_J_per_m2": 1.42, "values_are": "means over the cells", "cells_without_a_result": 0, "barrier_standard_error_eV": 0.27, "barrier_standard_error_is": "from the 0.27 eV by which such a contact's cells usually scatter", "chemical_potentials_against_the_elements_eV": {"Al": -2.6, "Ga": -0.65, "N": -0.65, "Pt": -0.27, "Ge": -0.54}, "cells": [{"contact_face": "(10-10)", "contact_strains_percent": [-4.8, -6.3], "area_angstrom2": 64.1, "formula": "Al36Ga36Ge20N72Pt36", "electron_barrier_eV": 1.87, "hole_barrier_eV": 2.32, "interface_energy_J_per_m2": 1.29, "rough_electron_barrier_at_the_opposite_face_eV": 2.01, "k_mesh": [4, 4, 1], "largest_force_eV_per_angstrom": 0.089, "relaxation_settled": true, "thickest_mixed_layer_angstrom": 0.0, "contact_atoms": 56, "contact_atoms_over_3.6_angstrom_from_the_semiconductors": 38, "structure_from_the_learned_potential": {"lattice_angstrom": [[6.291, 0.0, 0.0], [0.0, 10.195, 0.0], [-2.6, 3.88, 39.04]], "species": ["Pt", "Pt", "Pt", "Ge", "Pt", "Ge", "Pt", "Ge", "Pt", "Ge", "Ge", "Pt", "Pt", "Pt", "Pt", "Pt", "Pt", "Ge", "Ge", "N", "Al", "Al", "N", "Al", "N", "Al", "N", "Ga", "Ga", "N", "N", "N", "Ga", "N", "Ga", "N", "N", "Al", "Al", "Al", "N", "Al", "N", "N", "N", "N", "N", "Ga", "Ga", "Ga", "Ga", "Al", "N", "Al", "N", "Al", "N", "Al", "N", "Ga", "N", "Ga", "N", "Ga", "N", "Ga", "N", "Al", "N", "Al", "N", "Al", "N", "Al", "N", "Ga", "N", "Ga", "N", "Ga", "N", "Ga", "N", "Al", "N", "Al", "N", "Al", "N", "Al", "N", "Ga", "N", "Ga", "N", "Ga", "N", "Ga", "N", "Al", "N", "Al", "N", "Al", "N", "Al", "N", "Ga", "N", "Ga", "N", "Ga", "N", "Ga", "N", "Al", "N", "Al", "N", "Al", "N", "Al", "N", "Ga", "N", "Ga", "N", "Ga", "N", "Ga", "N", "Al", "Al", "Al", "Al", "N", "N", "N", "N", "N", "Ga", "N", "N", "Ga", "N", "Ga", "Ga", "Al", "N", "Al", "Al", "Al", "N", "N", "N", "N", "N", "Ga", "N", "N", "Ga", "Ga", "Ga", "Ge", "Ge", "Pt", "Pt", "Pt", "Pt", "Pt", "Ge", "Ge", "Pt", "Pt", "Ge", "Pt", "Ge", "Ge", "Pt", "Pt", "Pt", "Pt", "Pt", "Pt", "Pt", "Ge", "Ge", "Ge", "Pt", "Pt", "Pt", "Pt", "Pt", "Pt", "Ge", "Ge", "Ge", "Pt", "Pt", "Pt"], "cartesian_positions_angstrom": [[6.542, 5.375, -16.665], [4.244, 3.698, -16.478], [4.106, -0.003, -16.709], [2.723, 1.869, -16.051], [4.619, 7.07, -15.671], [2.596, 8.567, -15.698], [6.698, 2.423, -16.044], [2.674, 5.615, -16.495], [6.566, 8.974, -16.503], [5.688, 0.535, -14.884], [5.729, 4.241, -14.448], [3.45, 5.09, -13.973], [1.148, 9.653, -13.706], [3.51, 0.69, -13.762], [0.924, 5.895, -13.573], [3.416, 7.941, -13.389], [0.257, 2.235, -13.256], [5.898, 7.839, -13.151], [2.759, 2.898, -13.126], [3.133, 8.302, -11.33], [0.053, 10.229, -11.342], [3.141, 10.182, -11.345], [6.22, 8.323, -11.294], [3.15, 5.138, -11.386], [0.016, 3.19, -11.352], [0.063, 5.083, -11.362], [3.097, 3.232, -11.293], [1.553, 7.632, -10.479], [4.719, 2.534, -10.494], [4.735, 0.585, -10.478], [4.745, 5.666, -10.492], [1.595, 0.586, -10.404], [4.673, 7.621, -10.4], [1.602, 5.684, -10.424], [1.548, 2.532, -10.381], [1.563, 8.293, -8.643], [4.716, 3.198, -8.66], [4.723, 10.2, -8.628], [4.724, 5.088, -8.638], [1.578, 10.183, -8.598], [4.705, 8.305, -8.609], [1.582, 5.106, -8.603], [1.568, 3.216, -8.593], [3.152, 0.577, -7.72], [-0.001, 0.577, -7.721], [3.159, 5.675, -7.724], [6.287, 5.676, -7.728], [6.287, 7.639, -7.714], [3.133, 7.64, -7.71], [3.153, 2.542, -7.715], [6.279, 2.543, -7.713], [3.148, 0.008, -5.895], [3.142, 8.308, -5.903], [3.149, 5.104, -5.898], [3.147, 3.209, -5.905], [-0.001, 0.008, -5.896], [0.001, 8.308, -5.904], [-0.002, 5.107, -5.9], [-0.004, 3.213, -5.903], [1.573, 7.647, -4.994], [1.573, 5.681, -4.994], [1.573, 2.55, -4.994], [1.573, 0.584, -4.994], [4.718, 7.647, -4.994], [4.718, 5.681, -4.994], [4.718, 2.55, -4.994], [4.718, 0.584, -4.994], [4.718, 0.012, -3.178], [4.718, 8.314, -3.178], [4.718, 5.109, -3.178], [4.718, 3.217, -3.178], [1.573, 0.012, -3.178], [1.573, 8.314, -3.178], [1.573, 5.109, -3.178], [1.573, 3.217, -3.178], [3.145, 7.647, -2.27], [3.145, 5.681, -2.27], [3.145, 2.55, -2.27], [3.145, 0.584, -2.27], [0.0, 7.647, -2.27], [0.0, 5.681, -2.27], [0.0, 2.55, -2.27], [0.0, 0.584, -2.27], [0.0, 0.012, -0.454], [0.0, 8.314, -0.454], [0.0, 5.109, -0.454], [0.0, 3.217, -0.454], [3.145, 0.012, -0.454], [3.145, 8.314, -0.454], [3.145, 5.109, -0.454], [3.145, 3.217, -0.454], [4.718, 7.647, 0.454], [4.718, 5.681, 0.454], [4.718, 2.55, 0.454], [4.718, 0.584, 0.454], [1.573, 7.647, 0.454], [1.573, 5.681, 0.454], [1.573, 2.55, 0.454], [1.573, 0.584, 0.454], [1.573, 0.012, 2.27], [1.573, 8.314, 2.27], [1.573, 5.109, 2.27], [1.573, 3.217, 2.27], [4.718, 0.012, 2.27], [4.718, 8.314, 2.27], [4.718, 5.109, 2.27], [4.718, 3.217, 2.27], [0.0, 7.647, 3.178], [0.0, 5.681, 3.178], [0.0, 2.55, 3.178], [0.0, 0.584, 3.178], [3.145, 7.647, 3.178], [3.145, 5.681, 3.178], [3.145, 2.55, 3.178], [3.145, 0.584, 3.178], [3.145, 0.012, 4.994], [3.145, 8.314, 4.994], [3.145, 5.109, 4.994], [3.145, 3.217, 4.994], [0.0, 0.012, 4.994], [0.0, 8.314, 4.994], [0.0, 5.109, 4.994], [0.0, 3.217, 4.994], [1.569, 7.653, 5.91], [1.571, 5.688, 5.896], [1.569, 2.547, 5.884], [1.57, 0.584, 5.903], [4.718, 7.652, 5.909], [4.721, 5.688, 5.902], [4.723, 2.552, 5.89], [4.72, 0.588, 5.898], [4.724, 10.202, 7.703], [1.558, 10.203, 7.712], [1.575, 5.119, 7.697], [4.735, 5.122, 7.709], [4.737, 3.223, 7.712], [1.567, 3.221, 7.699], [1.551, 8.314, 7.747], [4.712, 8.31, 7.747], [3.146, 0.58, 8.589], [3.148, 2.541, 8.556], [3.147, 5.707, 8.582], [-0.008, 0.581, 8.642], [6.303, 2.545, 8.616], [0.02, 5.689, 8.636], [3.126, 7.661, 8.647], [6.276, 7.651, 8.677], [3.173, 10.2, 10.385], [3.152, 3.251, 10.347], [3.174, 5.13, 10.358], [6.251, 10.196, 10.469], [0.034, 5.117, 10.45], [3.086, 8.321, 10.497], [6.227, 8.308, 10.538], [6.33, 3.23, 10.465], [1.583, 0.634, 11.213], [4.696, 0.646, 11.291], [1.632, 2.592, 11.309], [4.736, 5.702, 11.222], [1.619, 5.713, 11.321], [4.694, 2.595, 11.271], [1.519, 7.721, 11.526], [4.628, 7.631, 11.44], [1.967, 0.373, 13.042], [2.132, 5.259, 13.103], [4.523, 4.685, 13.107], [4.401, 10.325, 13.464], [2.583, 2.75, 13.65], [1.094, 8.48, 13.893], [3.552, 7.224, 13.898], [5.17, 2.442, 13.918], [5.895, 6.629, 14.342], [0.554, 4.336, 14.708], [0.678, 1.263, 14.954], [3.282, 9.232, 15.435], [4.358, 3.665, 15.855], [3.503, 5.939, 16.329], [2.474, 2.165, 16.399], [4.998, 7.862, 16.498], [4.713, 0.821, 16.389], [1.137, 9.374, 16.6], [1.152, 6.47, 16.375], [2.736, 0.729, 18.388], [2.341, 4.186, 17.87], [2.724, 7.839, 18.28], [0.185, 0.877, 18.308], [-0.004, 4.352, 17.346], [0.281, 7.449, 18.562], [4.806, 2.76, 18.596], [4.686, 5.759, 18.577], [4.959, 9.316, 18.923], [1.169, 2.595, 19.906], [1.56, 5.79, 20.119], [1.278, 9.431, 20.273], [2.918, 0.997, 20.938], [3.26, 3.981, 20.29], [3.233, 7.545, 20.635], [5.423, 1.011, 20.917], [5.523, 4.462, 20.958], [5.63, 7.406, 20.928]]}, "structure_relaxed_in_r2scan": {"lattice_angstrom": [[6.291, 0.0, 0.0], [0.0, 10.195, 0.0], [-2.52, 3.86, 39.031]], "species": ["Pt", "Pt", "Pt", "Ge", "Pt", "Ge", "Pt", "Ge", "Pt", "Ge", "Ge", "Pt", "Pt", "Pt", "Pt", "Pt", "Pt", "Ge", "Ge", "N", "Al", "Al", "N", "Al", "N", "Al", "N", "Ga", "Ga", "N", "N", "N", "Ga", "N", "Ga", "N", "N", "Al", "Al", "Al", "N", "Al", "N", "N", "N", "N", "N", "Ga", "Ga", "Ga", "Ga", "Al", "N", "Al", "N", "Al", "N", "Al", "N", "Ga", "N", "Ga", "N", "Ga", "N", "Ga", "N", "Al", "N", "Al", "N", "Al", "N", "Al", "N", "Ga", "N", "Ga", "N", "Ga", "N", "Ga", "N", "Al", "N", "Al", "N", "Al", "N", "Al", "N", "Ga", "N", "Ga", "N", "Ga", "N", "Ga", "N", "Al", "N", "Al", "N", "Al", "N", "Al", "N", "Ga", "N", "Ga", "N", "Ga", "N", "Ga", "N", "Al", "N", "Al", "N", "Al", "N", "Al", "N", "Ga", "N", "Ga", "N", "Ga", "N", "Ga", "N", "Al", "Al", "Al", "Al", "N", "N", "N", "N", "N", "Ga", "N", "N", "Ga", "N", "Ga", "Ga", "Al", "N", "Al", "Al", "Al", "N", "N", "N", "N", "N", "Ga", "N", "N", "Ga", "Ga", "Ga", "Ge", "Ge", "Pt", "Pt", "Pt", "Pt", "Pt", "Ge", "Ge", "Pt", "Pt", "Ge", "Pt", "Ge", "Ge", "Pt", "Pt", "Pt", "Pt", "Pt", "Pt", "Pt", "Ge", "Ge", "Ge", "Pt", "Pt", "Pt", "Pt", "Pt", "Pt", "Ge", "Ge", "Ge", "Pt", "Pt", "Pt"], "cartesian_positions_angstrom": [[6.559, 5.474, -16.576], [4.29, 3.806, -16.531], [4.064, -0.0, -16.72], [2.752, 1.95, -16.162], [4.542, 7.145, -15.671], [2.54, 8.645, -15.627], [6.741, 2.585, -15.971], [2.683, 5.699, -16.574], [6.569, 9.015, -16.523], [5.697, 0.631, -14.981], [5.686, 4.259, -14.404], [3.401, 5.08, -13.99], [1.083, 9.729, -13.705], [3.522, 0.636, -13.769], [0.912, 5.918, -13.586], [3.352, 7.935, -13.356], [0.265, 2.247, -13.234], [5.868, 7.883, -13.182], [2.795, 2.858, -13.15], [3.126, 8.318, -11.299], [0.059, 10.234, -11.342], [3.152, 10.192, -11.351], [6.216, 8.323, -11.302], [3.157, 5.116, -11.39], [0.027, 3.193, -11.329], [0.07, 5.078, -11.364], [3.111, 3.218, -11.297], [1.542, 7.632, -10.481], [4.729, 2.531, -10.483], [4.744, 0.584, -10.457], [4.748, 5.665, -10.489], [1.607, 0.586, -10.391], [4.673, 7.624, -10.406], [1.61, 5.682, -10.422], [1.56, 2.53, -10.38], [1.563, 8.292, -8.641], [4.719, 3.198, -8.648], [4.726, 10.198, -8.628], [4.727, 5.089, -8.643], [1.583, 10.184, -8.6], [4.708, 8.303, -8.607], [1.586, 5.103, -8.608], [1.574, 3.214, -8.588], [3.157, 0.578, -7.711], [0.003, 0.578, -7.714], [3.162, 5.676, -7.72], [6.291, 5.676, -7.725], [6.288, 7.637, -7.717], [3.134, 7.638, -7.715], [3.156, 2.54, -7.714], [6.284, 2.541, -7.712], [3.148, 0.007, -5.897], [3.142, 8.307, -5.902], [3.15, 5.104, -5.9], [3.148, 3.211, -5.902], [-0.001, 0.006, -5.898], [0.0, 8.307, -5.904], [-0.001, 5.105, -5.902], [-0.003, 3.211, -5.901], [1.573, 7.647, -4.994], [1.573, 5.681, -4.994], [1.573, 2.55, -4.994], [1.573, 0.584, -4.994], [4.718, 7.647, -4.994], [4.718, 5.681, -4.994], [4.718, 2.55, -4.994], [4.718, 0.584, -4.994], [4.718, 0.012, -3.178], [4.718, 8.314, -3.178], [4.718, 5.109, -3.178], [4.718, 3.217, -3.178], [1.573, 0.012, -3.178], [1.573, 8.314, -3.178], [1.573, 5.109, -3.178], [1.573, 3.217, -3.178], [3.145, 7.647, -2.27], [3.145, 5.681, -2.27], [3.145, 2.55, -2.27], [3.145, 0.584, -2.27], [0.0, 7.647, -2.27], [0.0, 5.681, -2.27], [0.0, 2.55, -2.27], [0.0, 0.584, -2.27], [0.0, 0.012, -0.454], [0.0, 8.314, -0.454], [0.0, 5.109, -0.454], [0.0, 3.217, -0.454], [3.145, 0.012, -0.454], [3.145, 8.314, -0.454], [3.145, 5.109, -0.454], [3.145, 3.217, -0.454], [4.718, 7.647, 0.454], [4.718, 5.681, 0.454], [4.718, 2.55, 0.454], [4.718, 0.584, 0.454], [1.573, 7.647, 0.454], [1.573, 5.681, 0.454], [1.573, 2.55, 0.454], [1.573, 0.584, 0.454], [1.573, 0.012, 2.27], [1.573, 8.314, 2.27], [1.573, 5.109, 2.27], [1.573, 3.217, 2.27], [4.718, 0.012, 2.27], [4.718, 8.314, 2.27], [4.718, 5.109, 2.27], [4.718, 3.217, 2.27], [0.0, 7.647, 3.178], [0.0, 5.681, 3.178], [0.0, 2.55, 3.178], [0.0, 0.584, 3.178], [3.145, 7.647, 3.178], [3.145, 5.681, 3.178], [3.145, 2.55, 3.178], [3.145, 0.584, 3.178], [3.145, 0.012, 4.994], [3.145, 8.314, 4.994], [3.145, 5.109, 4.994], [3.145, 3.217, 4.994], [0.0, 0.012, 4.994], [0.0, 8.314, 4.994], [0.0, 5.109, 4.994], [0.0, 3.217, 4.994], [1.569, 7.652, 5.913], [1.571, 5.69, 5.894], [1.568, 2.547, 5.89], [1.569, 0.585, 5.902], [4.718, 7.65, 5.912], [4.722, 5.687, 5.9], [4.724, 2.551, 5.894], [4.72, 0.588, 5.899], [4.721, 10.198, 7.706], [1.558, 10.199, 7.716], [1.57, 5.114, 7.699], [4.732, 5.119, 7.712], [4.738, 3.22, 7.711], [1.564, 3.215, 7.703], [1.546, 8.309, 7.747], [4.709, 8.306, 7.746], [3.144, 0.579, 8.586], [3.149, 2.536, 8.559], [3.142, 5.703, 8.578], [-0.01, 0.578, 8.637], [6.298, 2.539, 8.628], [0.017, 5.685, 8.634], [3.123, 7.656, 8.656], [6.272, 7.646, 8.688], [3.17, 10.196, 10.388], [3.147, 3.246, 10.337], [3.168, 5.125, 10.36], [6.241, 10.188, 10.469], [0.028, 5.115, 10.456], [3.088, 8.316, 10.498], [6.219, 8.3, 10.543], [6.317, 3.227, 10.468], [1.577, 0.623, 11.206], [4.688, 0.657, 11.279], [1.621, 2.582, 11.293], [4.727, 5.686, 11.213], [1.617, 5.71, 11.321], [4.68, 2.607, 11.312], [1.517, 7.71, 11.533], [4.624, 7.617, 11.476], [1.934, 0.369, 13.048], [2.129, 5.26, 13.118], [4.511, 4.655, 13.133], [4.345, 10.271, 13.428], [2.547, 2.772, 13.596], [1.092, 8.456, 13.913], [3.544, 7.251, 13.867], [5.085, 2.374, 13.989], [5.858, 6.607, 14.313], [0.519, 4.334, 14.706], [0.699, 1.317, 14.932], [3.274, 9.234, 15.472], [4.342, 3.69, 15.881], [3.503, 5.975, 16.318], [2.471, 2.207, 16.427], [5.032, 7.875, 16.457], [4.751, 0.827, 16.342], [1.108, 9.426, 16.587], [1.157, 6.492, 16.33], [2.8, 0.732, 18.361], [2.322, 4.255, 17.885], [2.696, 7.882, 18.232], [0.177, 0.911, 18.308], [-0.025, 4.415, 17.366], [0.294, 7.383, 18.563], [4.797, 2.782, 18.579], [4.629, 5.78, 18.622], [4.963, 9.292, 18.867], [1.213, 2.584, 19.872], [1.715, 5.843, 20.177], [1.265, 9.48, 20.154], [2.921, 0.992, 20.956], [3.321, 3.999, 20.297], [3.336, 7.72, 20.563], [5.416, 1.02, 20.837], [5.62, 4.501, 20.869], [5.706, 7.452, 20.942]]}}], "notes_on_the_results": {"notes": ["the search could add or remove atoms at the chemical potentials given, as if from a reservoir, and the interface energy includes what that gained; had the two crystals been their only source, with pure elements left over or the alloy's proportions shifted, the same cells would give 1.42 J/m², or less if those elements reacted in turn"]}, "run_times": ["structure search with the learned potential PET-MAD (200 atoms): 1,067 s on 16 vCPUs (AMD EPYC).", "r²SCAN relaxation in our DFT code (200 atoms): 233 s on 16 vCPUs (Intel Xeon).", "r²SCAN single point in our DFT code (200 atoms): 3,914 s on 16 vCPUs (Intel Xeon)."]}